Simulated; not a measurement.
{"material": "amorphous SiO₂/largely crystalline HfO₂ with an oxide layer of 75% Dy and 25% Tl", "family": "dipole layers between amorphous silica and largely crystalline hafnia", "design": {"dopant": "Tl", "codopant": "Dy", "share": 75}, "added_cations_1e14_per_cm2": {"Dy": 5.44, "Tl": 1.81}, "method": "Learned potentials made this structure. NEP89 quenched the two films, and PET-MAD relaxed them, and then, with every mass set to 25 u, melted the middle of the stack at 5000 K, held it at 3200 K for 4.5 ps, cooled it to 1400 K in 9 ps and then to 100 K, and relaxed it. r²SCAN in our DFT code at 500 eV (PAW, Γ point, dipole correction) then relaxed it for up to 12 steps, towards 0.12 eV/Å. Atoms tagged 0 stayed where the potentials put them, and those tagged 2 moved as one body. The undoped stacks' and crystalline oxides' values were calculated beforehand in our DFT code, with the same PAW files. A threshold shift is the vacuum step of a blank, which is the same stack with a layer of HfO₂, less this stack's. The learned potential is poor for open 4f shells, so it melted Y in place of Dy, and only the DFT relaxation tells the two apart. There Dy is trivalent, with its 4f electrons held in the core, so their levels are left out of the gap.", "check_against_measurements": "This method missed its check: for six elements, differences between mean shifts were 0.32 V off, where 0.25 was allowed and predicting no change gives 0.44. That supports a large change's direction, and not its size. The other quantities are unchecked. Measured with Dy alone, in other stacks: about −0.25 V from a 1 nm cap, of which an unknown share reached the interface (Van Elshocht et al., Journal of Vacuum Science and Technology B 27, 209, 2009). No measured shift was compared for Tl.", "limits": "There is no silicon channel, gate metal or fixed charge, and the layer was put at the interface by hand. The potentials have no explicit long-range electrostatics. PET-MAD's energies favour large dipoles more than r²SCAN's do, so it probably exaggerates differences between layers. The slab's free faces can set its gap. The melt's height is fixed by an assumed volume for each oxide, which the added thickness mostly repeats.", "note": "This is one small glass. Its step scatters from glass to glass by 0.6 to 1.2 V, depending on the layer, so only the mean of many is a prediction. A state's shares are as our DFT code divides it among the atoms, and another division would give other shares.", "caution": "Some of these results are doubtful; see the notes after them.", "zero_of_the_shifts": "The blank only adds HfO₂ to HfO₂, which should shift nothing, yet its vacuum step lies 0.26 ± 0.05 V from that of the stack with no layer, for an unknown cause. So the zero of these shifts is unsure by about that much, and those from the blank were mostly more negative than the measured ones.", "threshold_shift_of_all_cells_V": {"mean": -0.504, "standard_error": 0.078, "cells": 124, "mean_from_the_stack_with_no_layer": -0.222}, "r2SCAN": {"vacuum_step_hafnia_less_silica_eV": -1.028, "slab_gap_eV": 4.106, "highest_filled_state_shares": {"O": 0.64, "Si": 0.01, "Hf": 0.04, "Dy": 0.01, "Tl": 0.31}, "lowest_empty_state_shares": {"O": 0.44, "Si": 0.01, "Hf": 0.47, "Dy": 0.07, "Tl": 0.02}, "threshold_shift_V": 0.012, "largest_force_left_eV_per_angstrom": 0.114, "dopants": {"Dy": {"effective_coordination_number": 5.22, "oxygen_bond_angstrom": 2.243, "share_of_its_oxygens_on_Si": 0.53, "share_of_its_oxygens_on_Hf": 0.67}, "Tl": {"effective_coordination_number": 5.5, "oxygen_bond_angstrom": 2.779, "share_of_its_oxygens_on_Si": 0.54, "share_of_its_oxygens_on_Hf": 0.54}}, "Si_O_Si_bridges": 40, "oxygens_on_one_Si": 16, "O_O_bonds": 0}, "structure_from_the_learned_potentials": {"cell_angstrom": [10.5, 10.5, 29.0], "elements": "O Si O O O Si Si Si Si O O Si O O O O Si O O O O O O Si O Si O O O O O Si O O O O Si O O Si O O Si O Si Si O O O Si Si Si Si O Si Si O Si O O O Si Si O O O O O O O O O O Hf O O O Hf Hf Hf O O O Hf O O O O Hf Hf Hf Hf O Hf Hf O O O O O Hf Hf O O O Hf Hf Hf O O O O O O O Hf O O O O O O O Hf O O Hf Hf Hf O O Hf O O O O Hf O O O O O O Hf Dy Tl Dy O Tl Dy Dy O O Dy O O O O Dy O O O", "tags": "100111011111110000011000110101110111101010111000010100011101000001110001222211122121211111112122112221212221222211121112211212122111221122112212111111111111111111", "positions_angstrom": [[8.015, 3.139, 13.626], [4.524, 10.298, 5.76], [1.972, 4.996, 6.306], [3.192, 0.094, 9.573], [2.105, 6.557, 12.966], [5.059, 1.58, 11.307], [3.104, 3.962, 6.877], [9.377, 2.969, 14.652], [8.098, 6.942, 10.987], [0.677, 8.778, 10.218], [10.052, 1.558, 14.394], [2.456, 1.155, 10.554], [3.53, 1.245, 11.82], [8.494, 6.42, 12.491], [4.598, 0.019, 7.398], [3.506, 0.895, 5.097], [0.924, 6.164, 6.772], [7.426, 4.479, 6.154], [9.435, 8.549, 8.47], [3.675, 4.366, 14.45], [0.987, 0.72, 11.0], [1.912, 10.171, 6.702], [0.801, 6.593, 8.341], [9.848, 1.529, 6.105], [1.812, 6.327, 15.607], [1.531, 3.09, 18.897], [3.828, 8.836, 5.536], [5.902, 0.2, 11.168], [4.62, 3.964, 6.209], [10.353, 7.457, 14.27], [3.661, 4.776, 10.952], [10.47, 7.643, 9.291], [3.237, 8.404, 8.055], [4.847, 2.581, 10.016], [0.806, 4.31, 17.999], [2.171, 8.762, 14.515], [5.859, 9.059, 11.044], [7.57, 10.186, 7.354], [6.177, 4.833, 12.934], [2.565, 8.672, 6.58], [9.15, 0.106, 9.788], [9.697, 3.078, 6.511], [7.043, 3.609, 12.375], [7.352, 8.377, 11.041], [8.796, 6.978, 13.977], [2.15, 1.126, 5.98], [9.974, 0.565, 7.418], [9.91, 5.659, 6.388], [6.497, 2.114, 6.741], [3.586, 3.715, 9.775], [7.138, 0.727, 6.17], [10.322, 10.077, 10.857], [8.919, 4.444, 6.859], [8.658, 4.427, 8.478], [4.135, 9.626, 8.683], [7.326, 4.526, 9.432], [5.271, 8.882, 9.536], [1.552, 7.299, 14.264], [6.092, 4.233, 8.356], [4.97, 8.363, 12.21], [2.488, 2.455, 6.876], [8.942, 10.105, 8.236], [6.124, 3.7, 6.812], [1.508, 7.546, 6.098], [8.492, 1.073, 5.325], [7.1, 5.983, 10.123], [9.672, 9.765, 12.268], [9.544, 6.762, 10.282], [3.309, 4.565, 8.342], [6.03, 0.002, 5.224], [0.724, 1.404, 5.248], [2.325, 2.651, 9.913], [3.535, 2.837, 22.085], [5.285, 3.954, 22.366], [0.039, 5.364, 21.884], [5.279, 5.325, 23.835], [0.289, 2.018, 18.797], [8.714, 8.176, 18.558], [6.566, 6.886, 15.728], [7.038, 1.371, 23.476], [7.036, 0.114, 21.894], [7.775, 0.434, 15.523], [1.784, 0.075, 23.848], [7.016, 5.573, 19.778], [7.033, 8.088, 22.077], [8.693, 1.463, 19.938], [8.735, 9.422, 20.276], [5.07, 0.594, 14.725], [3.778, 5.55, 16.115], [6.977, 0.39, 19.807], [0.072, 5.696, 19.668], [10.365, 0.209, 19.743], [3.524, 5.365, 21.884], [8.657, 2.861, 18.381], [8.789, 3.953, 22.369], [8.782, 5.328, 23.836], [3.977, 7.059, 17.614], [8.933, 4.17, 20.001], [8.791, 0.075, 23.846], [5.286, 0.076, 23.849], [5.283, 9.206, 22.376], [3.625, 0.384, 19.727], [3.532, 0.113, 21.892], [4.231, 10.084, 18.002], [0.038, 2.838, 22.087], [3.529, 6.616, 23.47], [1.786, 3.955, 22.373], [5.342, 8.359, 18.342], [0.037, 0.115, 21.888], [0.032, 8.089, 22.08], [5.289, 2.518, 23.896], [1.778, 7.768, 23.899], [8.722, 6.763, 20.024], [5.251, 9.502, 20.235], [5.314, 4.295, 20.227], [3.537, 1.368, 23.476], [5.889, 2.395, 12.451], [8.389, 5.953, 15.179], [7.081, 9.57, 18.259], [1.788, 2.518, 23.903], [5.284, 7.765, 23.898], [1.672, 4.058, 20.224], [5.281, 1.601, 19.895], [7.031, 6.618, 23.465], [3.776, 4.439, 17.854], [7.028, 5.364, 21.88], [5.248, 3.082, 18.44], [8.784, 9.206, 22.372], [0.038, 1.367, 23.476], [10.03, 9.636, 18.105], [7.026, 4.163, 18.31], [6.134, 0.356, 16.443], [7.04, 2.839, 22.082], [8.779, 7.768, 23.897], [7.8, 8.194, 14.381], [9.076, 3.246, 16.317], [1.782, 9.206, 22.373], [3.531, 8.089, 22.086], [1.783, 10.033, 20.081], [5.514, 6.904, 19.801], [1.782, 5.326, 23.846], [8.787, 2.518, 23.903], [5.769, 5.059, 16.0], [0.032, 6.62, 23.47], [3.556, 5.809, 19.644], [0.75, 4.528, 11.956], [9.337, 10.092, 14.342], [5.124, 2.243, 16.644], [1.802, 8.6, 17.433], [4.328, 9.151, 14.242], [10.366, 5.278, 16.185], [9.991, 6.707, 17.862], [5.69, 8.79, 16.184], [4.222, 5.893, 12.702], [2.877, 2.156, 18.856], [1.631, 6.808, 19.768], [7.052, 1.635, 18.086], [7.095, 7.061, 17.72], [5.344, 3.059, 14.683], [7.548, 3.614, 10.809], [10.371, 4.204, 14.299], [4.692, 6.964, 14.717]]}, "structure_after_r2SCAN": {"cell_angstrom": [10.5, 10.5, 29.0], "elements": "O Si O O O Si Si Si Si O O Si O O O O Si O O O O O O Si O Si O O O O O Si O O O O Si O O Si O O Si O Si Si O O O Si Si Si Si O Si Si O Si O O O Si Si O O O O O O O O O O Hf O O O Hf Hf Hf O O O Hf O O O O Hf Hf Hf Hf O Hf Hf O O O O O Hf Hf O O O Hf Hf Hf O O O O O O O Hf O O O O O O O Hf O O Hf Hf Hf O O Hf O O O O Hf O O O O O O Hf Dy Tl Dy O Tl Dy Dy O O Dy O O O O Dy O O O", "tags": "100111011111110000011000110101110111101010111000010100011101000001110001222211122121211111112122112221212221222211121112211212122111221122112212111111111111111111", "positions_angstrom": [[7.928, 3.406, 13.497], [4.524, 10.298, 5.76], [1.972, 4.996, 6.306], [3.176, 0.064, 9.575], [1.896, 6.829, 12.659], [5.048, 1.643, 11.256], [3.104, 3.962, 6.877], [9.268, 3.232, 14.488], [8.036, 7.031, 10.852], [0.651, 8.788, 10.238], [9.938, 1.805, 14.281], [2.44, 1.148, 10.526], [3.53, 1.255, 11.782], [8.263, 6.509, 12.372], [4.598, 0.019, 7.398], [3.506, 0.895, 5.097], [0.924, 6.164, 6.772], [7.426, 4.479, 6.154], [9.435, 8.549, 8.47], [3.365, 4.71, 14.17], [0.983, 0.718, 10.995], [1.912, 10.171, 6.702], [0.801, 6.593, 8.341], [9.848, 1.529, 6.105], [1.6, 6.68, 15.311], [1.268, 3.543, 18.568], [3.828, 8.836, 5.536], [5.93, 0.296, 11.095], [4.62, 3.964, 6.209], [10.124, 7.621, 14.066], [3.535, 4.761, 10.934], [10.474, 7.651, 9.291], [3.237, 8.404, 8.055], [4.801, 2.609, 9.956], [0.579, 4.77, 17.672], [1.891, 9.079, 14.134], [5.882, 9.163, 10.963], [7.57, 10.186, 7.354], [5.937, 4.965, 12.783], [2.565, 8.672, 6.58], [9.143, 0.122, 9.776], [9.697, 3.078, 6.511], [6.919, 3.793, 12.297], [7.37, 8.499, 10.932], [8.554, 7.219, 13.786], [2.15, 1.126, 5.98], [9.974, 0.565, 7.418], [9.91, 5.659, 6.388], [6.497, 2.114, 6.741], [3.526, 3.708, 9.756], [7.138, 0.727, 6.17], [10.299, 10.101, 10.857], [8.919, 4.444, 6.859], [8.658, 4.427, 8.478], [4.135, 9.626, 8.683], [7.31, 4.613, 9.375], [5.329, 8.922, 9.46], [1.319, 7.587, 13.937], [6.092, 4.233, 8.356], [4.907, 8.494, 12.064], [2.488, 2.455, 6.876], [8.942, 10.105, 8.236], [6.124, 3.7, 6.812], [1.508, 7.546, 6.098], [8.492, 1.073, 5.325], [7.053, 6.121, 9.933], [9.626, 9.848, 12.266], [9.521, 6.774, 10.262], [3.309, 4.565, 8.342], [6.03, 0.002, 5.224], [0.724, 1.404, 5.248], [2.286, 2.623, 9.859], [3.258, 3.314, 21.722], [5.008, 4.43, 22.003], [-0.239, 5.84, 21.521], [5.001, 5.801, 23.472], [0.014, 2.483, 18.496], [8.432, 8.616, 18.21], [6.292, 7.194, 15.47], [6.76, 1.847, 23.113], [6.758, 0.591, 21.531], [7.504, 0.753, 15.187], [1.507, 0.551, 23.485], [6.748, 6.036, 19.422], [6.755, 8.564, 21.714], [8.423, 1.896, 19.629], [8.476, 9.872, 19.904], [4.77, 0.928, 14.444], [3.498, 5.901, 15.832], [6.705, 0.824, 19.45], [-0.2, 6.165, 19.331], [10.098, 0.646, 19.367], [3.246, 5.841, 21.521], [8.399, 3.281, 18.097], [8.511, 4.429, 22.006], [8.504, 5.804, 23.473], [3.696, 7.442, 17.294], [8.666, 4.644, 19.679], [8.513, 0.552, 23.483], [5.008, 0.552, 23.486], [5.005, 9.682, 22.013], [3.338, 0.818, 19.365], [3.255, 0.59, 21.529], [3.908, 10.461, 17.656], [-0.24, 3.314, 21.724], [3.251, 7.092, 23.107], [1.508, 4.432, 22.01], [5.04, 8.763, 18.023], [-0.24, 0.592, 21.525], [-0.246, 8.566, 21.717], [5.012, 2.994, 23.532], [1.5, 8.244, 23.536], [8.45, 7.233, 19.696], [4.977, 9.952, 19.879], [5.047, 4.744, 19.87], [3.259, 1.845, 23.113], [5.841, 2.514, 12.368], [8.117, 6.226, 15.0], [6.78, 9.976, 17.911], [1.511, 2.994, 23.54], [5.006, 8.242, 23.535], [1.416, 4.52, 19.884], [5.011, 2.03, 19.522], [6.753, 7.095, 23.102], [3.479, 4.816, 17.564], [6.751, 5.84, 21.517], [5.012, 3.518, 18.102], [8.506, 9.682, 22.009], [-0.24, 1.843, 23.113], [9.705, 10.112, 17.692], [6.781, 4.585, 17.989], [5.869, 0.71, 16.128], [6.762, 3.315, 21.719], [8.501, 8.244, 23.534], [7.587, 8.461, 14.153], [8.924, 3.582, 16.101], [1.504, 9.682, 22.01], [3.253, 8.565, 21.722], [1.498, 10.452, 19.714], [5.219, 7.343, 19.492], [1.505, 5.802, 23.483], [8.509, 2.995, 23.54], [5.481, 5.374, 15.741], [-0.246, 7.096, 23.106], [3.273, 6.23, 19.306], [0.657, 4.604, 11.772], [9.2, 10.35, 14.3], [4.826, 2.574, 16.365], [1.529, 8.992, 17.083], [4.059, 9.471, 13.949], [10.149, 5.678, 15.887], [9.72, 7.167, 17.52], [5.421, 9.138, 15.866], [4.028, 6.173, 12.474], [2.577, 2.569, 18.536], [1.356, 7.27, 19.425], [6.818, 2.042, 17.736], [6.811, 7.438, 17.447], [4.958, 3.337, 14.391], [7.494, 3.776, 10.771], [10.265, 4.45, 14.099], [4.422, 7.279, 14.462]]}, "notes_on_the_results": {"known_limit": "Where our DFT code holds a lanthanide's 4f shell in the core, it uses pslibrary's PAW files with an added f projector. That projector was set by agreement with VASP, so a repeat in VASP isn't wholly independent. "}, "run_times": ["melt and quench of 2 cells with the learned potential PET-MAD, 64 runs (162 atoms): 2,609 to 7,715 s each on 4 vCPUs (AMD EPYC, Intel Xeon).", "r²SCAN relaxation in our DFT code, 124 runs (162 atoms): 99 to 851 s each on 16 vCPUs (AMD EPYC, Intel Xeon).", "HSE06 single point in our DFT code, 4 runs (162 atoms): 441 to 795 s each on 16 vCPUs (AMD EPYC, Intel Xeon)."]}